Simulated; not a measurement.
{"material": "amorphous Ga₅₀Sn₅₀ oxide", "family": "amorphous oxide semiconductors", "design": {"base": "Ga", "second": "Sn", "second_percent": 50, "third": null, "third_percent": 0, "fourth": null, "fourth_percent": 0}, "nominal_atomic_percent": {"Ga": 18.18, "O": 63.64, "Sn": 18.18}, "method": "One cell of this glass, which learned potentials quenched from the melt and DFT then relaxed. One cell's values scatter about the glass's. Springs kept the hot anions from pairing. So fast a quench leaves more disorder than a real glass has, and the composition may really crystallise or unmix. VASP then calculated the cells in r²SCAN+rVV10 at one k-point, without spin. A cell counts as relaxed if no force is over 0.15 eV/Å. A learned potential proposes how the ions follow a strain or a field, and directions in which it slides are pinned. That can leave one cell's modulus a fifth too high. The moduli are Voigt's averages, an upper bound. Neighbours are counted within 1.32 times the cation's usual distance to its three nearest anions, and their means are over the cations. The mean bond length averages each kind of bond's median. The formation energy is from the elements' crystals and molecules, whose runs had their own cutoff and k-meshes, with no correction. The electrons' responses are plain r²SCAN's. ε∞ is from our DFT code, by perturbation theory on a 3×3×3 mesh, with the cells as VASP had relaxed them. The ions' part of κ is VASP's, with Born charges from a finite field at one k-point. The spectrum is VASP's, of independent electrons on a 3×3×3 mesh, with the empty bands raised by HSE06's shift. Tauc's line is fitted where α is 30,000 to 200,000 per cm, and no gap is given where it ends well below the cells' lowest transitions. The index is at 633 nm, from our DFT code's ε∞, with that spectrum's dispersion.", "check_against_measurements": {"summary": "Against measurements on dense films and bulk glasses of oxides and oxynitrides, this method's mean error, and its root-mean-square error in a change, were: density 1% low and 5% (45 cases); Young's modulus 18% low and 21% (29 cases); index 1% high and 3% (34 cases); dielectric constant κ 3% low and 37% (76 cases); Tauc gap 13% low and 23% (31 cases, and 1 with no value). Over amorphous materials of all sorts, they were 1% high and 2% for 50 bond lengths, and 1% high and 13% for 53 coordination numbers. No formation energy or thermal conductivity was compared. Those cases had ε∞ from VASP's finite field at one k-point, so the index and κ with our DFT code's ε∞ haven't been compared with measurements.", "properties": {"density": {"bar": "met", "least_change_taken_as_resolved": "12%"}, "Young's modulus": {"bar": "missed, with an error in a change of 21% (23% among films), against a bar of 11% and 64% for predicting no change", "least_change_taken_as_resolved": "26%"}, "refractive index": {"bar": "missed, with an error in a change of 4.1% among films, against a bar of 3.5% and 19% for predicting no change", "least_change_taken_as_resolved": "7%"}, "dielectric constant κ": {"bar": "missed, with an error in a change of 37% (45% among films), against a bar of 15% and 90% for predicting no change", "least_change_taken_as_resolved": "57%"}, "mean bond length": {"bar": "missed, with an error in a change of 2.7% among films, against a bar of 2% and 22% for predicting no change", "least_change_taken_as_resolved": "4%"}, "mean coordination number": {"bar": "missed, with an error in a change of 13% (15% among films), against a bar of 10% and 69% for predicting no change", "least_change_taken_as_resolved": "17%"}}}, "atoms_in_the_cell": {"Ga": 18, "O": 63, "Sn": 18}, "density_g_per_cm3": 5.823, "youngs_modulus_gpa": 129.702, "mean_coordination": 5.194, "mean_bond_length_angstrom": 1.986, "formation_energy_ev_per_atom": -1.844, "static_dielectric_constant": 11.973, "refractive_index": 2.02, "tauc_gap_ev": 2.66, "bulk_modulus_gpa": 109.684, "shear_modulus_gpa": 49.774, "electronic_dielectric_constant": 3.909, "hse06_gap_between_levels_at_gamma_ev": 2.32, "failures": [], "structure_from_the_learned_potential": {"cubic_cell_side_angstrom": 10.8, "positions_angstrom": {"Ga": [[9.66, 8.393, 7.01], [4.123, 4.102, 2.403], [5.112, 7.12, 3.227], [0.239, 9.94, 3.249], [5.648, 2.038, 6.991], [5.984, 8.235, 8.848], [5.256, 9.797, 5.743], [3.911, 6.91, 0.642], [8.399, 10.739, 4.971], [1.322, 8.795, 0.105], [2.311, 2.86, 0.008], [10.089, 3.215, 5.227], [2.65, 0.298, 2.129], [5.095, 6.942, 6.288], [8.799, 3.17, 2.818], [1.134, 9.828, 8.279], [1.163, 3.16, 2.521], [8.284, 0.38, 1.882]], "O": [[2.631, 3.75, 3.457], [1.42, 0.452, 3.869], [1.701, 0.644, 7.298], [6.51, 10.713, 4.712], [8.408, 4.153, 7.802], [5.064, 6.437, 8.147], [3.945, 3.149, 0.864], [0.698, 9.004, 6.696], [7.773, 7.765, 1.03], [9.804, 9.25, 8.647], [9.261, 10.406, 0.494], [1.497, 1.68, 1.342], [10.501, 2.723, 3.453], [7.653, 7.272, 8.774], [6.821, 9.565, 9.973], [3.371, 2.629, 9.234], [2.066, 7.173, 0.756], [3.333, 9.682, 5.216], [3.732, 5.426, 10.16], [4.484, 0.71, 6.466], [8.51, 4.084, 4.49], [3.882, 1.013, 3.511], [4.664, 8.147, 10.185], [4.14, 5.888, 2.191], [10.669, 3.238, 7.224], [5.565, 8.712, 7.148], [9.279, 2.154, 1.141], [9.119, 1.959, 9.476], [1.0, 10.511, 10.004], [6.683, 4.935, 10.102], [0.463, 4.652, 5.094], [8.194, 4.472, 1.667], [1.024, 5.771, 9.225], [4.515, 5.277, 5.109], [9.338, 1.516, 5.764], [5.71, 3.44, 2.998], [3.736, 10.777, 0.695], [1.333, 4.211, 0.989], [6.512, 2.391, 10.632], [5.131, 8.006, 4.78], [5.583, 3.633, 7.978], [8.547, 9.322, 6.014], [4.712, 8.287, 1.896], [10.11, 6.572, 6.803], [3.162, 7.183, 6.748], [9.627, 4.901, 10.114], [8.901, 7.021, 4.111], [6.772, 5.882, 6.201], [7.829, 1.676, 3.237], [2.078, 8.372, 9.122], [0.871, 2.519, 9.642], [2.472, 2.695, 5.885], [6.443, 0.073, 1.894], [2.007, 6.472, 4.474], [6.079, 2.667, 5.316], [7.083, 1.09, 7.549], [0.523, 8.406, 4.189], [6.591, 6.022, 3.282], [10.406, 5.918, 2.258], [9.277, 10.386, 3.313], [10.459, 7.792, 0.092], [2.377, 4.698, 7.386], [1.317, 9.757, 1.761]], "Sn": [[10.549, 1.106, 10.673], [10.259, 5.094, 8.133], [5.045, 3.61, 9.977], [6.829, 5.414, 8.15], [2.595, 4.691, 5.33], [2.069, 8.232, 5.486], [2.746, 0.786, 5.361], [0.452, 5.923, 0.401], [8.152, 3.507, 10.654], [8.723, 2.082, 7.583], [6.475, 4.541, 4.692], [8.695, 8.634, 10.233], [8.324, 6.416, 2.316], [10.733, 6.414, 4.244], [1.871, 2.632, 7.848], [5.372, 9.703, 0.639], [5.851, 1.448, 3.526], [2.892, 6.445, 8.599]]}}, "structure_relaxed_by_dft": {"cubic_cell_side_angstrom": 10.786, "positions_angstrom": {"Ga": [[9.64, 8.373, 6.996], [4.125, 4.091, 2.407], [5.1, 7.116, 3.22], [0.242, 9.927, 3.234], [5.62, 2.034, 6.994], [5.98, 8.229, 8.836], [5.236, 9.785, 5.727], [3.899, 6.904, 0.641], [8.384, 10.721, 4.958], [1.322, 8.789, 0.098], [2.314, 2.862, 0.004], [10.075, 3.208, 5.243], [2.659, 0.303, 2.123], [5.091, 6.935, 6.28], [8.796, 3.173, 2.824], [1.118, 9.81, 8.259], [1.165, 3.15, 2.526], [8.281, 0.39, 1.873]], "O": [[2.637, 3.733, 3.463], [1.41, 0.468, 3.858], [1.669, 0.645, 7.272], [6.495, 10.702, 4.706], [8.39, 4.128, 7.802], [5.063, 6.434, 8.15], [3.955, 3.134, 0.863], [0.697, 8.967, 6.671], [7.759, 7.772, 1.033], [9.806, 9.258, 8.628], [9.268, 10.39, 0.49], [1.489, 1.673, 1.33], [10.493, 2.714, 3.469], [7.671, 7.267, 8.762], [6.822, 9.566, 9.963], [3.381, 2.6, 9.207], [2.055, 7.157, 0.756], [3.312, 9.672, 5.19], [3.725, 5.405, 10.144], [4.458, 0.709, 6.455], [8.506, 4.088, 4.506], [3.878, 1.021, 3.506], [4.665, 8.139, 10.18], [4.141, 5.877, 2.183], [10.661, 3.231, 7.215], [5.541, 8.715, 7.147], [9.275, 2.152, 1.144], [9.116, 1.944, 9.466], [1.017, 10.509, 9.986], [6.674, 4.937, 10.096], [0.466, 4.652, 5.096], [8.174, 4.472, 1.667], [1.021, 5.757, 9.211], [4.52, 5.268, 5.107], [9.306, 1.499, 5.77], [5.722, 3.436, 2.996], [3.745, 0.004, 0.678], [1.338, 4.211, 0.994], [6.51, 2.388, 10.61], [5.121, 8.011, 4.772], [5.574, 3.642, 7.968], [8.5, 9.304, 6.021], [4.684, 8.304, 1.907], [10.09, 6.549, 6.795], [3.151, 7.159, 6.728], [9.614, 4.892, 10.101], [8.885, 7.022, 4.111], [6.777, 5.883, 6.2], [7.831, 1.672, 3.251], [2.082, 8.354, 9.1], [0.864, 2.537, 9.624], [2.478, 2.695, 5.878], [6.435, 0.087, 1.886], [2.021, 6.454, 4.438], [6.086, 2.662, 5.325], [7.039, 1.065, 7.58], [0.522, 8.381, 4.161], [6.583, 6.015, 3.285], [10.383, 5.901, 2.257], [9.26, 10.356, 3.301], [10.439, 7.778, 0.081], [2.386, 4.69, 7.382], [1.334, 9.738, 1.755]], "Sn": [[10.554, 1.111, 10.667], [10.246, 5.073, 8.124], [5.038, 3.61, 9.963], [6.829, 5.416, 8.147], [2.594, 4.688, 5.326], [2.07, 8.208, 5.456], [2.728, 0.789, 5.351], [0.448, 5.913, 0.401], [8.147, 3.507, 10.645], [8.679, 2.055, 7.585], [6.476, 4.537, 4.699], [8.687, 8.637, 10.216], [8.304, 6.418, 2.317], [10.714, 6.398, 4.236], [1.871, 2.628, 7.836], [5.367, 9.697, 0.639], [5.848, 1.45, 3.522], [2.885, 6.432, 8.584]]}}, "run_times": ["r²SCAN response to a field in our DFT code, 4 runs (99 atoms): 26 to 29 s each on one H100."]}